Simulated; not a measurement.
{"formula": "Mg14MnVO16", "space_group": "Pmmm", "property": "effective masses", "method": {"name": "r²SCAN+U without spin–orbit coupling or phonons, as the bare bands' conductivity masses, averaged over each edge's carriers at 300 K", "program": "The DFT code and BoltzTraP2 26.3.1"}, "notes": ["A carrier's mass is the harmonic mean over directions.", "The distance to the next band is the least at one k-point, among the states within 0.1 eV of the edge.", "The moments are held in their order, which a real crystal may have lost at 300 K. Another order, even of nearly the same energy, can halve or double a heavy mass.", "Values are capped at 50 mₑ. A heavier mass is only rough, and the interpolation's noise can make it far too light.", "The calculated cell is nearly 32 copies of a smaller one. That folds the bands, so the next band can be the same one, brought from another wavevector.", "These masses can depend strongly on the U, and with the same U two codes differed by a quarter in one of our tests. Real carriers in such a crystal may hop as small polarons, which are left out.", "The remaining notes are on the crystal's structure and ground state.", "In our tests on oxides, the gap in r²SCAN with a U missed measured ones by 0.5 eV on average, and was about as often too wide as too narrow.", "r²SCAN+U can choose the wrong magnetic order, or give one to a crystal that really has none."], "caution": "Some of these results are doubtful; see the notes after them.", "values": {"electron_mass_mₑ": 0.37, "electron_masses_by_direction_mₑ": {"along c": 0.37, "along b": 0.37, "along a": 0.38}, "electron_density_of_states_mass_mₑ": 0.37, "effective_density_of_conduction_states_at_300_K_per_cm3": 5.6e+18, "distance_to_the_next_conduction_band_of_its_spin_eV": 1.16, "hole_mass_mₑ": "over 50", "hole_masses_by_direction_mₑ": {"along c": 42, "along a": "over 50", "along b": "over 50"}, "hole_density_of_states_mass_mₑ": 20, "effective_density_of_valence_states_at_300_K_per_cm3": 2.3e+21, "distance_to_the_next_valence_band_of_its_spin_eV": 0.03}, "structure": {"cell": {"a": 4.233, "b": 8.463, "c": 8.469}, "sites": [["Mg", "1a", 0, 0, 0], ["Mg", "1c", 0, 0, 0.5], ["Mg", "2o", 0.5, 0.2479, 0], ["Mg", "2p", 0.5, 0.2491, 0.5], ["Mg", "2s", 0.5, 0, 0.2502], ["Mg", "2t", 0.5, 0.5, 0.2508], ["Mg", "4u", 0, 0.2485, 0.2504], ["Mn", "1e", 0, 0.5, 0], ["V", "1g", 0, 0.5, 0.5], ["O", "1b", 0.5, 0, 0], ["O", "1d", 0.5, 0, 0.5], ["O", "1f", 0.5, 0.5, 0], ["O", "1h", 0.5, 0.5, 0.5], ["O", "2m", 0, 0.2417, 0], ["O", "2n", 0, 0.2448, 0.5], ["O", "2q", 0, 0, 0.2508], ["O", "2r", 0, 0.5, 0.2517], ["O", "4v", 0.5, 0.2507, 0.25]], "relaxed_in": "r²SCAN+U (U = 1.7 eV on Mn and 1 eV on V)", "starting_structure": "a calculated one from the Materials Project"}, "ground_state": {"method": "r²SCAN+U", "program": "dft", "energy_above_hull_meV_per_atom": 21, "magnetic_order": "antiferromagnetic"}, "notes_on_the_results": {"notes": ["Holes: 41.7 mₑ along c, 74 along a and 740 along b, with a harmonic mean of 77. Their density-of-states mass, with all bands and valleys, is 20.2 mₑ. At the edge's own wavevector, the next band of its spin lies 0.05 eV lower. Among the states within 0.1 eV of the edge, that vertical distance falls to about 0.03 eV.", "The remaining notes are on the crystal's structure and ground state.", "The lowest calculated mixture of competing phases rests on the fitted energy of Mn, with which that metal's compounds are usually off by 0.1 eV for each of its atoms, and seldom by over 0.3. Alloys and other metal-rich compounds of Mn are left out in r²SCAN+U, and one of them might lower the mixture."], "on_the_method": {"known_error": "We have no test on magnets or on bands as narrow as its holes', whose masses depend strongly on the functional and the U, and whose real carriers often hop as small polarons."}}, "run_times": {"this_property": ["r²SCAN+U single point with band energies, 6 runs (64 atoms, 96 k-points, spin-polarised): from 48 s (bands at 26 k-points) to 6.3 min (bands at 320 k-points) on 16 vCPUs (AMD EPYC), summing to 18 min.", "BoltzTraP2, band interpolation and Boltzmann transport (64 atoms, 8 bands, 177 irreducible k-points): 8 s on 4 vCPUs (AMD EPYC).", "Together these used 4.7 vCPU-hours."]}}